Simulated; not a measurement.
{"formula": "SrMgAu2Ga2", "space_group": "P-3m1", "property": "surface energy and work function", "of": {"face": "(1 0 -1 1)", "termination": "half a plane of Mg, with Au at 0.50 Å beneath it as cut"}, "method": {"name": "r²SCAN on a slab", "program": "dft", "known_error": "In our r²SCAN tests, work functions were 0.2 eV too low on average and up to 0.7 (37 faces of 16 crystals), and five elements' mean surface energies within 21% of measurement; compounds' are untested."}, "notes": ["The surface stress is rough: in our test on one face of a metal, it went from 0.8 to 1.9 N/m with the mesh and the thickness.", "The cut leaves half of one plane on each side, and a face that ends in a whole plane can have very different values.", "The cut breaks 10.7 Sr–Au (3.47 Å), 8.0 Mg–Au (2.93 Å), 8.0 Mg–Ga (2.97 Å), 5.3 Au–Ga (2.57 Å), 5.3 Sr–Ga (3.42 Å) and 2.7 Sr–Mg (3.74 Å) bonds per nm², for the two new faces together.", "The slab is bare and stoichiometric. A learned potential (PET-OMat) chose its cut and starting positions, from which r²SCAN relaxed it. A reconstruction may have been missed, and no other thickness was tried.", "The values leave out spin–orbit coupling."], "structure": {"cell": {"a": 4.456, "c": 7.474}, "sites": [["Sr", "1a", 0, 0, 0], ["Mg", "1b", 0, 0, 0.5], ["Au", "2d", "1/3", "2/3", 0.3125], ["Ga", "2d", "1/3", "2/3", 0.6993]], "relaxed_in": "r²SCAN", "starting_structure": "a calculated one from the Alexandria database", "slab": {"atoms": 60, "thickness_A": 17.1, "surface_cell": {"a": 4.46, "b": 16.82, "gamma": 90.0}}}, "values": {"surface_energy_J_per_m2": 0.95, "work_function_eV": 3.72, "tensile_surface_stress_averaged_over_directions_N_per_m": 0.6, "outer_atoms_move_out_from_slab_middle_A": {"Mg": -0.18}}, "ground_state": {"method": "r²SCAN", "program": "dft", "energy_above_hull_meV_per_atom": 0, "magnetic_order": "none"}, "notes_on_the_results": {"notes": ["Another cut of this face gives 0.95 J/m², as the mean of its two sides."]}, "run_times": {"this_property": ["The learned potential PET-OMat, first guess at the structure, which DFT may not use (6 atoms): 10 s on 4 vCPUs (AMD EPYC).", "The learned potential PET-OMat, screening and relaxations of candidate slabs, 3 runs (at most 112 atoms): from 35 s (1 face) to 2.1 min (12 faces) on 16 vCPUs (Intel Xeon), summing to 3.3 min.", "r²SCAN relaxation in a fixed cell, 7 runs (cell with vacuum): from 13 s (12 atoms, 81 k-points, 5 steps) to 2.6 min (48 atoms, 27 k-points, 6 steps) on 16 vCPUs, summing to 9.9 min.", "r²SCAN single point, 4 runs: from 32 s (6 atoms, 1,521 k-points) to 2.0 min (6 atoms, 1,768 k-points) on 4 vCPUs (Intel Xeon), summing to 5.4 min.", "r²SCAN single point, 10 runs: from 28 s (12 atoms, 819 k-points) to 2.5 min (30 atoms, 91 k-points, cell with vacuum) on 16 vCPUs, summing to 14 min.", "Together these used 7.6 vCPU-hours.", "These runs were for 7 cuts of its faces together."]}}